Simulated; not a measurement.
{"formula": "BaCu2HfS4", "space_group": "I222", "property": "infrared spectrum", "method": {"name": "r²SCAN, from the harmonic vibrations at Γ and the Born charges", "program": "dft", "known_error": "In our tests of r²SCAN on 200 measured infrared and Raman lines of 41 crystals, half of the frequencies were within 1.6% and nine in ten within 7%, soft ones worst, but no intensity was compared with a measurement."}, "notes": ["By symmetry, the optical modes are 4A, seen in Raman spectra alone; and 5B1 + 6B2 + 6B3, seen in both Raman and infrared spectra.", "Only a few kinds of bond are examined in naming a mode's motion, so it may also stretch others.", "The lines are at their harmonic, transverse frequencies. Stability away from Γ wasn't calculated. Intensities are areas, averaged over directions and for a mole of the formula as it's written. A relative one has the largest as 100, and is null where symmetry forbids the line. Brackets give the direction of the field that is absorbed. Only the main shares of the kinetic energy are given.", "The values leave out spin–orbit coupling.", "The remaining notes are on the crystal's structure and ground state.", "r²SCAN puts Cu's and Ag's filled d levels too high, so such a compound's gap is typically 0.6 to 1.1 eV too narrow, and can close."], "caution": "Some of these results are doubtful; see the notes after them.", "values": {"infrared_active_lines": 17, "strongest_line_cm-1": 339, "its_intensity_km_per_mol": 499, "total_intensity_km_per_mol": 1814, "highest_polar_longitudinal_frequency_cm-1": 374, "lines": [{"frequency_cm-1": 29, "symmetry": "B3 (∥ a)", "relative_intensity": 2, "raman_active": true, "kinetic_energy": "Cu 91%"}, {"frequency_cm-1": 35, "symmetry": "B2 (∥ b)", "relative_intensity": 6, "raman_active": true, "kinetic_energy": "Cu 74%"}, {"frequency_cm-1": 49, "symmetry": "B3 (∥ a)", "relative_intensity": 3, "raman_active": true, "kinetic_energy": "Ba 65%, S 17%"}, {"frequency_cm-1": 57, "symmetry": "B1 (∥ c)", "relative_intensity": 0, "raman_active": true, "kinetic_energy": "Cu 77%"}, {"frequency_cm-1": 72, "symmetry": "B2 (∥ b)", "relative_intensity": 6, "raman_active": true, "kinetic_energy": "Ba 65%, Cu 18%"}, {"frequency_cm-1": 100, "symmetry": "B1 (∥ c)", "relative_intensity": 14, "raman_active": true, "kinetic_energy": "Ba 62%, Hf 30%"}, {"frequency_cm-1": 106, "symmetry": "B2 (∥ b)", "relative_intensity": 0, "raman_active": true, "kinetic_energy": "Cu 42%, S 30%, Hf 28%"}, {"frequency_cm-1": 113, "symmetry": "B3 (∥ a)", "relative_intensity": 3, "raman_active": true, "kinetic_energy": "Hf 45%, Cu 33%, S 22%"}, {"frequency_cm-1": 141, "symmetry": "B3 (∥ a)", "relative_intensity": 14, "raman_active": true, "kinetic_energy": "S 89%"}, {"frequency_cm-1": 142, "symmetry": "A", "relative_intensity": null, "raman_active": true, "kinetic_energy": "Cu 96%"}, {"frequency_cm-1": 157, "symmetry": "B2 (∥ b)", "relative_intensity": 13, "raman_active": true, "kinetic_energy": "S 88%"}, {"frequency_cm-1": 168, "symmetry": "A", "relative_intensity": null, "raman_active": true, "kinetic_energy": "S 97%"}, {"frequency_cm-1": 175, "symmetry": "B1 (∥ c)", "relative_intensity": 40, "raman_active": true, "kinetic_energy": "S 83%"}, {"frequency_cm-1": 286, "symmetry": "A", "relative_intensity": null, "raman_active": true, "kinetic_energy": "S 99%", "motion": "stretches Cu–S"}, {"frequency_cm-1": 297, "symmetry": "B1 (∥ c)", "relative_intensity": 10, "raman_active": true, "kinetic_energy": "S 98%", "motion": "stretches Cu–S"}, {"frequency_cm-1": 339, "symmetry": "B3 (∥ a)", "relative_intensity": 100, "raman_active": true, "kinetic_energy": "S 74%"}, {"frequency_cm-1": 340, "symmetry": "B2 (∥ b)", "relative_intensity": 82, "raman_active": true, "kinetic_energy": "S 76%, Hf 17%"}, {"frequency_cm-1": 347, "symmetry": "B1 (∥ c)", "relative_intensity": 66, "raman_active": true, "kinetic_energy": "S 83%, Hf 17%"}, {"frequency_cm-1": 359, "symmetry": "A", "relative_intensity": null, "raman_active": true, "kinetic_energy": "S 100%"}, {"frequency_cm-1": 361, "symmetry": "B2 (∥ b)", "relative_intensity": 0, "raman_active": true, "kinetic_energy": "S 64%, Cu 34%", "motion": "stretches Cu–S"}, {"frequency_cm-1": 364, "symmetry": "B3 (∥ a)", "relative_intensity": 4, "raman_active": true, "kinetic_energy": "S 67%, Cu 30%", "motion": "stretches Cu–S"}]}, "structure": {"cell": {"a": 6.151, "b": 7.516, "c": 8.329}, "sites": [["Ba", "2a", 0, 0, 0], ["Cu", "4j", 0, 0.5, 0.1496], ["Hf", "2c", 0, 0, 0.5], ["S", "8k", 0.2227, 0.1786, 0.326]], "relaxed_in": "r²SCAN", "starting_structure": "a calculated one from the Alexandria database"}, "ground_state": {"method": "r²SCAN", "program": "dft", "energy_above_hull_meV_per_atom": 83, "magnetic_order": "none"}, "notes_on_the_results": {"notes": ["The second strongest line, at 340 cm⁻¹, is 82% as strong as the strongest, so a small error could make them change places.", "The Born charges, as means over directions and each element's atoms, are 2.78 for Ba, 0.57 for Cu, 3.37 for Hf and −1.83 for S. A line's dipole needn't follow from the mean Born charges, since their principal values run from 2.12 to 3.21 for Ba, from 2.34 to 4.27 for Hf and from −2.82 to −1.08 for S."]}, "run_times": {"this_property": ["r²SCAN DFPT Γ-point phonons, permittivity and Born charges with their ground state (8 atoms, 96 k-points, further k-points of its own for the field's response): 28 s on 16 vCPUs (AMD EPYC).", "r²SCAN DFPT Γ-point phonons with their ground state (8 atoms, 320 k-points): 69 s on 16 vCPUs (Intel Xeon).", "Together these used 26 vCPU-minutes."]}}